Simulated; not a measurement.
{"formula": "KDyVCl6", "space_group": "P-31c", "property": "magnetic ground state among collinear orders", "method": {"name": "r²SCAN+U+rVV10 (U = 1 eV on V)", "program": "our DFT code", "known_error": "On oxides and halides with a U in our tests, it told rightly whether a magnet has a net moment or is an antiferromagnet in 158 of 184, missed measured ordered moments by 0.3 μB on average, and gave an order to 10 of 11 that really have none. Its competing phases and elements may have used any of our builds. Put on one zero, their energies agreed within 0.13 meV per atom in nine of ten, but about one magnetic run in fifty ended in another state."}, "notes": ["The moments are spins alone, and a site's is that within a sphere whose radius is about 0.4 of its atom's shortest bond.", "Dy is calculated as trivalent, with its 4f electrons held in the core, so their moment and levels are left out. Its PAW file is pslibrary's, regenerated with an added f projector that was set by agreement with VASP.", "In our tests on five chlorides and bromides, the gap in r²SCAN with a U was up to 1.5 eV too narrow."], "caution": "Some of these results are doubtful; see the notes after them.", "structure": {"cell": {"a": 6.629, "c": 13.4}, "sites": [["K", "2b", 0, 0, 0], ["Dy", "2c", "1/3", "2/3", 0.25], ["V", "2d", "2/3", "1/3", 0.25], ["Cl", "12i", 0.0151, 0.3734, 0.6406]], "relaxed_in": "r²SCAN+U+rVV10 (U = 1 eV on V)", "starting_structure": "a calculated one from the Alexandria database"}, "values": {"magnetic_order_without_4f_moments": "ferromagnetic", "kind_of_order_is_decided_in_this_method": false, "net_moment_without_4f_moments_μB_per_formula_unit": 3.0, "magnetisation_without_4f_moments_T": 0.14, "site_moments_without_4f_moments_μB": {"V": 2.5}, "list_of_orders": [{"order": "parallel spins", "energy_meV_per_magnetic_atom": 0}, {"order": "spins opposed in none of the V–V pairs at 6.63 Å and half at 7.72 Å", "energy_meV_per_magnetic_atom": 0.0}, {"order": "spins opposed in none of the V–V pairs at 6.63 Å and all at 7.72 Å", "energy_meV_per_magnetic_atom": 0.0}, {"order": "spins opposed in 2/3 of the V–V pairs at 6.63 Å and 1/3 at 7.72 Å", "energy_meV_per_magnetic_atom": 0.2}]}, "ground_state": {"method": "r²SCAN+U+rVV10", "program": "our DFT code", "energy_above_hull_meV_per_atom": 29}, "notes_on_the_results": {"notes": ["By their coarse meshes of k-points, the list's energies can be several meV off.", "The magnetic order is undecided, since the lowest states are too close to rank with confidence. One of them has opposed spins and no net moment, and the values are for another.", "This is the lowest state found from seven collinear starts. The list's distances and energies, per V, are from rougher runs with fewer k-points, on the structure relaxed from parallel spins. The list leaves out further states, from +0.2 up."]}}